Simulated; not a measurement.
{"formula": "BaS", "space_group": "Fm-3m", "property": "relaxed structure and ground state", "method": {"name": "vdW-DF-cx", "program": "VASP 6.6.1", "in_general": "The crystal is relaxed with density functional theory in VASP, a plane-wave PAW code, using vdW-DF-cx, a nonlocal van der Waals functional, with spin. DFT starts from a learned potential's guess (PET-MAD or PET-OMat) where that lies near the starting structure, and from the starting structure too where the guess goes far. A few collinear magnetic orders are tried wherever a moment survives, and the relaxation keeps the starting symmetry unless such an order lowers it. All this is at 0 K, for perfectly ordered crystals, without zero-point energy, spin–orbit coupling or a Hubbard U. VASP gives the energies, forces and stresses, and our own optimiser moves the atoms and the cell, with the stress corrected for the finite cutoff."}, "values": {"volume_Å3_per_atom": 31.9, "density_g_per_cm3": 4.41, "formation_energy_eV_per_atom": -2.227, "band_gap_eV": 2.11, "least_direct_gap_eV": 2.21, "magnetic_order": "none"}, "structure": {"cell": {"a": 6.343}, "sites": [["Ba", "4a", 0, 0, 0], ["S", "4b", 0.5, 0.5, 0.5]], "relaxed_in": "vdW-DF-cx", "starting_structure": "a measured one from the Crystallography Open Database", "before_relaxation": {"space_group": "Fm-3m", "cell": {"a": 6.388}, "sites": [["Ba", "4a", 0, 0, 0], ["S", "4b", 0.5, 0.5, 0.5]]}}, "measured": ["Measured at an unlisted temperature: a = 6.388 Å (Wyckoff, Crystal Structures, volume 1, 1963; COD 9008600). The relaxed volume is 2.1% smaller."], "notes_on_the_results": {"notes": ["Relaxed BaS: space group Fm-3m, 2 atoms in the primitive cell, 31.90 Å³ per atom, 4.41 g/cm³", "Neighbours: Ba has 6 S at 3.17 Å [BaS₆ octahedron]. S has 6 Ba at 3.17 Å.", "Formation energy: −2.227 eV per atom, from bcc Ba (space group Im-3m) and orthorhombic S₈ (space group Fddd).", "Magnetism: no moments survive from a start with parallel spins.", "Band gap (vdW-DF-cx): 2.11 eV, indirect, from Γ to X. The least direct gap is 2.21 eV, at X."]}, "run_times": {"this_calculation": ["VASP, vdW-DF-cx single point, 2 runs (2 atoms): 13 s (7×7×7 k-mesh) and 14 s (4×4×4 k-mesh, spin-polarised, light settings) on 16 vCPUs (AMD EPYC).", "The learned potential PET-OMat, finite-difference Hessian to precondition DFT's relaxation (2 atoms): 9 s on 4 vCPUs (AMD EPYC).", "VASP, vdW-DF-cx relaxation (2 atoms, 4×4×4 k-mesh, 3 steps): 24 s on 16 vCPUs (Intel Xeon).", "VASP, vdW-DF-cx single point with band energies (2 atoms, 5×5×5 k-mesh, bands at 66 k-points): 25 s on 16 vCPUs (AMD EPYC).", "Together these used 21 vCPU-minutes."]}}